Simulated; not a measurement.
{"formula": "Ba2Rh3IrGe4", "space_group": "P-4m2", "property": "surface energy and work function", "of": {"face": "(1 0 1)", "terminations": ["2 Ge, with 2 Rh at 0.40 Å beneath it as cut", "2 Ge, with RhIr at 0.41 Å beneath it as cut"]}, "method": {"name": "r²SCAN on a slab", "program": "dft", "known_error": "In our r²SCAN tests, work functions were 0.2 eV too low on average and up to 0.7 (37 faces of 16 crystals), and five elements' mean surface energies within 21% of measurement; compounds' are untested."}, "notes": ["The surface stress is rough: in our test on one face of a metal, it went from 0.8 to 1.9 N/m with the mesh and the thickness.", "The slab's two sides differ, so its energy and stress are their means, and any pair of numbers is in the order of the terminations.", "The slab is bare and stoichiometric. A learned potential (PET-OMat) chose its cut and starting positions, from which r²SCAN relaxed it, with its middle held. A reconstruction may have been missed, and no other thickness was tried.", "The values leave out spin–orbit coupling."], "structure": {"cell": {"a": 4.188, "c": 12.175}, "sites": [["Ba", "2g", 0, 0.5, 0.2508], ["Rh", "1a", 0, 0, 0], ["Rh", "1b", 0.5, 0.5, 0], ["Rh", "1c", 0.5, 0.5, 0.5], ["Ir", "1d", 0, 0, 0.5], ["Ge", "2g", 0, 0.5, 0.603], ["Ge", "2g", 0, 0.5, 0.8985]], "relaxed_in": "r²SCAN", "starting_structure": "a guess, made by putting other elements into another crystal's structure, and relaxing or resizing it with learned potentials", "slab": {"atoms": 30, "thickness_A": 11.9, "surface_cell": {"a": 4.19, "b": 12.88, "gamma": 90.0}}}, "values": {"mean_surface_energy_J_per_m2": 1.3, "work_function_eV": [4.14, 4.22], "mean_tensile_surface_stress_averaged_over_directions_N_per_m": 0.6, "outer_atoms_move_out_from_slab_middle_A": [{"Ge": -0.01}, {"Ge": {"least": -0.04, "greatest": 0.06}}]}, "ground_state": {"method": "r²SCAN", "program": "dft", "energy_above_hull_meV_per_atom": 0, "magnetic_order": "none"}, "notes_on_the_results": {"notes": ["The cut breaks 14.8 Ba–Ge (3.46 to 3.47 Å), 5.6 Ba–Rh (3.69 to 3.70 Å), 5.6 Rh–Ge (2.43 to 2.44 Å), 3.7 Ba–Ba (4.19 Å), 3.7 Rh–Ir (2.96 Å), 3.7 Rh–Rh (2.96 Å), 1.9 Ba–Ir (3.69 Å) and 1.9 Ir–Ge (2.44 Å) bonds per nm², for the two new faces together.", "Another cut of this face gives 1.3 J/m², as the mean of its two sides."]}, "run_times": {"this_property": ["The learned potential PET-OMat, first guess at the structure, which DFT may not use (10 atoms): 8 s on 4 vCPUs (Intel Xeon).", "The learned potential PET-OMat, screening and relaxations of candidate slabs, 3 runs (at most 112 atoms): from 30 s (1 face) to 3.5 min (13 faces) on 16 vCPUs, summing to 5.0 min.", "r²SCAN relaxation in a fixed cell, 4 runs (cell with vacuum): from 22 s (20 atoms, 49 k-points, 4 steps) to 6.6 min (60 atoms, 15 k-points, 8 steps) on 16 vCPUs, summing to 9.5 min.", "r²SCAN single point, 8 runs: from 22 s (10 atoms, 1,040 k-points) to 4.1 min (20 atoms, 595 k-points) on 16 vCPUs, summing to 12 min.", "Together these used 7.1 vCPU-hours.", "These runs were for 4 cuts of its faces together."]}}